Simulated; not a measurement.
{"formula": "ZnSnVF6", "space_group": "P-31c", "property": "dielectric response", "method": {"name": "r²SCAN+U (U = 1 eV on V) finite displacements for the vibrations and the Born charges, by forces and Berry phases, and HSE06 perturbation theory for the electronic permittivity, at 0 K, in its magnetic order", "program": "dft", "known_error": "In our tests of this method on magnetic insulators in which HSE06 gave a value, most of them with a U, the electronic permittivity was typically 5% from the measured one (12 crystals, whose mean errors reached 10%), and the static one typically 7% (15, many measured at room temperature, whose mean errors reached 21%)."}, "notes": ["Perturbation theory here doesn't take r²SCAN with spin, so the electronic permittivity is HSE06's, on the same structure.", "The indices and the reflectance, at normal incidence, hold well below the gap and above the vibrations, and the polarisability is by Clausius and Mossotti's relation. A single permittivity is a mean over directions, and the single index and the reflectance follow from the mean electronic permittivity. The principal indices are listed lowest first, and the birefringence is their spread.", "Tensors have x along a and y in the plane of a and b, and a Born tensor is that of the atom at its site's listed position, with a row for each direction of the field.", "The listed frequencies are harmonic, at Γ and transverse, with each degenerate set given once. Stability away from Γ wasn't calculated.", "The values leave out spin–orbit coupling.", "The remaining notes are on the crystal's structure and ground state.", "In our tests on five chlorides and bromides, the gap in r²SCAN with a U was up to 1.5 eV too narrow. We have tested no fluoride, whose gap may be several eV too narrow.", "r²SCAN+U can choose the wrong magnetic order, or give one to a crystal that really has none."], "caution": "The crystal's structure or ground state is in some doubt; see the notes after the results.", "structure": {"cell": {"a": 5.416, "c": 10.153}, "sites": [["Zn", "2c", "1/3", "2/3", 0.25], ["Sn", "2b", 0, 0, 0], ["V", "2d", "2/3", "1/3", 0.25], ["F", "12i", 0.0072, 0.362, 0.1414]], "relaxed_in": "r²SCAN+U (U = 1 eV on V)", "starting_structure": "a calculated one from the Alexandria database"}, "values": {"static_permittivity": 18.1, "electronic_permittivity": 2.7, "ionic_permittivity": 15.3, "refractive_index": 1.64, "principal_refractive_indices": [1.642, 1.642, 1.649], "birefringence": 0.008, "reflectance_below_the_gap": 0.059, "electronic_polarisability_Å3_per_formula_unit": 11.2, "static_permittivity_tensor": [[16.8, 0, 0], [0, 16.8, 0], [0, 0, 20.5]], "electronic_permittivity_tensor": [[2.7, 0, 0], [0, 2.7, 0], [0, 0, 2.72]], "born_charges_e": [{"site": "Zn", "mean": 2.41, "tensor": [[2.48, 0, 0], [0, 2.48, 0], [0, 0, 2.27]]}, {"site": "Sn", "mean": 3.26, "tensor": [[3.11, -0.02, 0], [0.02, 3.11, 0], [0, 0, 3.55]]}, {"site": "V", "mean": 2.11, "tensor": [[2.19, 0, 0], [0, 2.19, 0], [0, 0, 1.94]]}, {"site": "F", "mean": -1.3, "tensor": [[-1.2, 0.23, 0.46], [0.18, -1.4, -0.69], [0.45, -0.69, -1.29]]}], "infrared_active_frequencies_cm-1": [67, 77, 95, 103, 111, 142, 169, 183, 217, 296, 296, 323, 373, 376], "permittivity_that_each_adds": [0.46, 0.75, 6.04, 4.55, 0.36, 0.21, 0.02, 1.11, 0.01, 0.35, 0.51, 0.17, 0.21, 0.62], "other_optical_frequencies_cm-1": [78, 86, 131, 132, 134, 149, 184, 198, 202, 232, 251, 327, 338, 347, 393, 394, 397, 419, 430, 468], "highest_polar_longitudinal_frequency_cm-1": 481}, "ground_state": {"method": "r²SCAN+U", "program": "dft", "energy_above_hull_meV_per_atom": 77, "magnetic_order": "ferromagnetic", "kind_of_order_is_decided_in_this_method": false}, "notes_on_the_results": {"notes": ["Of the 15.3 that the ions add to the mean permittivity, 6.04 comes from the vibration at 95 cm⁻¹ (kinetic energy 58% Sn and 32% F) and 4.55 from that at 103 cm⁻¹ (42% Sn, 34% F and 21% V). The lowest vibration that adds 0.1 or more is at 67 cm⁻¹ (91% F), and adds 0.46. The polar vibrations' mean frequency, weighted by what each adds and taken over inverse squares, is 104 cm⁻¹.", "The lowest optical vibration's kinetic energy is 91% F, and the highest one's 67% F and 26% V.", "The structure's symmetry forbids piezoelectricity.", "For comparison, the crystal was relaxed again and calculated wholly in PBEsol, with a U of 2.4 eV on V. Its volume there is 0.4% smaller. Its gap on the k-mesh is then 1.61 eV. That gives a mean electronic permittivity of 3.08 and a static one of 14.6, with the lowest vibration at 79 cm⁻¹. That relaxation, and any run in PBEsol with phonons or Berry phases, count in this record's times, but not in its values.", "The remaining notes are on the crystal's structure and ground state.", "The magnetic order is undecided, since the lowest states are too close to rank with confidence.", "The gap depends on the order: in r²SCAN+U and on the same k-points, another state, with opposed spins and no net moment, has a gap that is 0.11 eV wider."]}, "run_times": {"this_property": ["r²SCAN+U finite-difference Γ-point phonons with their ground state (18 atoms, 75 k-points, spin-polarised): 2.0 min on 16 vCPUs (AMD EPYC).", "r²SCAN+U single point with Berry-phase polarisation (18 atoms, 108 k-points, spin-polarised): 26 s on 4 vCPUs (AMD EPYC).", "r²SCAN+U single point with Berry-phase polarisation, 9 runs (18 atoms, 108 k-points, spin-polarised): 16 to 33 s each on 16 vCPUs (AMD EPYC), summing to 4.0 min.", "HSE06 single point (18 atoms, 32 k-points, spin-polarised): 31 s on 16 vCPUs (AMD EPYC).", "HSE06 DFPT permittivity and Born charges with their ground state (18 atoms, 32 k-points, further k-points of its own for the field's response, spin-polarised): 3.5 min on 32 vCPUs (AMD EPYC).", "PBEsol+U single point, 2 runs (18 atoms, spin-polarised): 13 s (48 k-points) and 24 s (196 k-points) on 4 vCPUs (AMD EPYC).", "PBEsol+U relaxation (18 atoms, 48 k-points, spin-polarised, 6 steps): 27 s on 4 vCPUs (AMD EPYC).", "PBEsol+U single point with band energies, 3 runs (18 atoms, 196 k-points, spin-polarised): from 11 s (bands at 15 k-points) to 15 s (bands at 21 k-points) on 16 vCPUs (AMD EPYC), summing to 40 s.", "PBEsol+U DFPT Γ-point phonons, permittivity and Born charges with their ground state (18 atoms, 75 k-points, further k-points of its own for the field's response, spin-polarised): 81 s on 16 vCPUs (AMD EPYC).", "Together these used 4.2 vCPU-hours."]}}